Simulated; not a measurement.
{"material": "amorphous SiO₂/largely crystalline HfO₂ with an oxide layer of 75% Ti and 25% Tc", "family": "dipole layers between amorphous silica and largely crystalline hafnia", "design": {"dopant": "Tc", "codopant": "Ti", "share": 75}, "added_cations_1e14_per_cm2": {"Tc": 1.81, "Ti": 5.44}, "method": "Learned potentials made this structure. NEP89 quenched the two films, and PET-MAD relaxed them, and then, with every mass set to 25 u, melted the middle of the stack at 5000 K, held it at 3200 K for 4.5 ps, cooled it to 1400 K in 9 ps and then to 100 K, and relaxed it. r²SCAN at 500 eV (PAW, Γ point, dipole correction) then relaxed it for up to 12 steps, towards 0.12 eV/Å. Atoms tagged 0 stayed where the potentials put them, and those tagged 2 moved as one body. The undoped stacks' and crystalline oxides' values were calculated beforehand in the DFT code, with the same PAW files. A threshold shift is the vacuum step of a blank, which is the same stack with a layer of HfO₂, less this stack's. In trials with Tc alone, no chain of bonds joined the silica to the hafnia in 8 of 11 cells. The shift of such a cell is that of two separate faces with the oxide between them, and not of a bonded gate stack.", "check_against_measurements": "This method missed its check: for six elements, differences between mean shifts were 0.32 V off, where 0.25 was allowed and predicting no change gives 0.44. That supports a large change's direction, and not its size. The other quantities are unchecked. No measured shift was compared for Tc. Measured with Ti alone, in other stacks: about +0.25 V for 1 nm of its oxide (Maeng et al., Applied Physics Letters 96, 082905, 2010).", "limits": "There is no silicon channel, gate metal or fixed charge, and the layer was put at the interface by hand. The potentials have no explicit long-range electrostatics. PET-MAD's energies favour large dipoles more than r²SCAN's do, so it probably exaggerates differences between layers. The slab's free faces can set its gap. The melt's height is fixed by an assumed volume for each oxide, which the added thickness mostly repeats.", "note": "This is one small glass. Its step scatters from glass to glass by 0.6 to 1.2 V, depending on the layer, so only the mean of many is a prediction. A state's shares are as the DFT code divides it among the atoms, and another division would give other shares.", "zero_of_the_shifts": "The blank only adds HfO₂ to HfO₂, which should shift nothing, yet its vacuum step lies 0.26 ± 0.05 V from that of the stack with no layer, for an unknown cause. So the zero of these shifts is unsure by about that much, and those from the blank were mostly more negative than the measured ones.", "threshold_shift_of_all_cells_V": {"mean": -0.349, "standard_error": 0.079, "cells": 114, "mean_from_the_stack_with_no_layer": -0.101}, "r2SCAN": {"vacuum_step_hafnia_less_silica_eV": -1.065, "slab_gap_eV": 1.536, "highest_filled_state_shares": {"Si": 0.0, "O": 0.95, "Hf": 0.05, "Ti": 0.0, "Tc": 0.0}, "lowest_empty_state_shares": {"Si": 0.0, "O": 0.47, "Hf": 0.01, "Ti": 0.02, "Tc": 0.5}, "threshold_shift_V": -0.479, "largest_force_left_eV_per_angstrom": 0.103, "dopants": {"Tc": {"effective_coordination_number": 4.14, "oxygen_bond_angstrom": 1.741, "share_of_its_oxygens_on_Si": 0.22, "share_of_its_oxygens_on_Hf": 0.22}, "Ti": {"effective_coordination_number": 4.16, "oxygen_bond_angstrom": 1.85, "share_of_its_oxygens_on_Si": 0.29, "share_of_its_oxygens_on_Hf": 0.52}}, "Si_O_Si_bridges": 43, "oxygens_on_one_Si": 10, "O_O_bonds": 0}, "structure_from_the_learned_potentials": {"cell_angstrom": [10.5, 10.5, 30.0], "elements": "Si O Si Si Si O O O O Si O O Si O O O O O Si O O Si O O Si Si O Si O Si O O O O Si O O Si O Si O O O Si Si O Si Si Si O Si O O O Si O O O O O O O O Si O O O O O Si O O Hf O Hf O O O O O O Hf O O O Hf Hf O Hf O O Hf Hf Hf O O Hf O Hf O O Hf Hf Hf O Hf O O O Hf O O Hf Hf Hf O O O O O O Hf O O Hf O O O O O O O O O O Hf O O Hf Hf O O O O O O Ti O O Ti O O Ti Tc O O Ti Ti Ti O O O O O O O O O O Tc O", "tags": "000010011100010000011100110110011101101110000110110000111001101111001000221212122212212122222111211121122122221122122121122111222221111112111111111111111111111111111111111", "positions_angstrom": [[8.664, 9.329, 6.369], [10.185, 8.838, 6.308], [7.684, 6.596, 6.222], [7.259, 2.282, 8.648], [9.377, 8.242, 11.017], [2.057, 10.131, 6.29], [5.978, 1.662, 7.854], [2.578, 6.199, 11.529], [4.616, 7.684, 12.122], [2.825, 2.39, 9.204], [9.453, 3.037, 5.375], [3.985, 9.291, 7.765], [4.941, 5.082, 6.395], [9.274, 9.844, 10.846], [10.035, 4.465, 7.624], [1.264, 8.725, 8.354], [8.048, 9.364, 7.889], [1.68, 3.224, 8.421], [7.469, 8.053, 8.688], [4.082, 10.338, 12.611], [3.174, 7.805, 9.692], [3.038, 0.582, 13.628], [6.226, 5.941, 5.879], [8.746, 0.332, 5.759], [5.238, 4.435, 9.369], [4.179, 6.162, 11.826], [8.416, 2.32, 7.533], [8.981, 0.9, 10.957], [4.14, 3.267, 9.464], [5.539, 1.998, 6.308], [4.389, 0.881, 6.038], [0.275, 5.548, 12.753], [1.732, 9.874, 10.637], [7.892, 1.451, 9.903], [3.386, 0.126, 7.079], [2.458, 1.859, 10.665], [0.356, 7.718, 10.541], [2.026, 5.938, 6.243], [8.425, 1.237, 12.473], [5.031, 9.244, 11.899], [6.711, 3.705, 9.271], [6.88, 1.986, 5.386], [7.811, 8.13, 5.621], [4.512, 8.522, 9.066], [0.859, 4.606, 8.538], [10.468, 1.52, 10.885], [1.405, 0.826, 11.272], [1.22, 8.806, 6.732], [1.387, 5.094, 11.633], [5.049, 5.472, 10.611], [9.922, 4.499, 5.995], [8.8, 5.603, 5.6], [1.813, 5.718, 7.844], [5.887, 7.891, 8.548], [0.475, 5.584, 14.374], [0.703, 4.874, 10.154], [6.513, 9.364, 12.56], [4.932, 5.23, 7.999], [3.539, 5.602, 5.777], [1.592, 0.663, 12.865], [8.412, 0.904, 17.388], [0.9, 5.006, 5.479], [5.027, 9.5, 10.292], [1.66, 8.467, 9.863], [8.095, 7.774, 10.133], [9.042, 7.823, 12.526], [4.967, 3.49, 6.084], [1.839, 7.519, 5.99], [0.116, 7.004, 15.072], [8.409, 1.913, 5.962], [7.998, 6.759, 7.836], [3.024, 1.074, 8.323], [6.204, 5.251, 23.099], [7.316, 3.502, 22.808], [1.837, 8.859, 18.944], [10.037, 10.499, 22.611], [0.14, 2.394, 16.152], [7.646, 1.752, 24.622], [8.208, 9.174, 14.972], [4.837, 1.749, 24.574], [10.036, 3.494, 22.607], [3.54, 10.499, 24.198], [5.852, 2.058, 20.35], [2.068, 10.498, 22.806], [7.317, 0.004, 22.809], [10.103, 0.059, 20.578], [0.952, 1.748, 23.088], [5.978, 5.206, 20.881], [0.954, 8.749, 23.09], [2.396, 8.75, 24.62], [2.395, 1.751, 24.614], [8.792, 3.499, 24.196], [0.954, 5.248, 23.089], [7.37, 1.941, 19.01], [3.424, 9.966, 18.126], [10.486, 10.075, 16.213], [6.205, 8.753, 23.097], [3.407, 2.101, 14.04], [9.924, 7.122, 20.436], [8.181, 6.662, 19.654], [4.788, 0.002, 22.615], [4.626, 6.892, 20.544], [9.926, 3.372, 20.477], [8.791, 0.001, 24.198], [7.648, 5.25, 24.625], [10.292, 8.166, 16.631], [10.09, 1.75, 24.567], [4.838, 5.25, 24.573], [2.066, 6.999, 22.807], [6.202, 1.752, 23.098], [5.715, 9.461, 16.4], [5.8, 7.059, 18.851], [3.54, 6.998, 24.199], [3.538, 3.499, 24.198], [7.118, 8.561, 19.375], [10.035, 6.998, 22.607], [4.838, 8.748, 24.57], [3.216, 8.11, 20.008], [2.395, 5.249, 24.619], [6.727, 6.801, 14.142], [0.579, 0.067, 18.781], [8.794, 6.999, 24.198], [7.648, 8.755, 24.624], [8.075, 3.836, 19.831], [4.339, 3.732, 20.54], [4.972, 4.345, 18.647], [4.787, 6.999, 22.614], [10.09, 5.247, 24.564], [4.787, 3.499, 22.615], [2.067, 3.501, 22.802], [10.09, 8.744, 24.566], [1.963, 4.986, 14.685], [8.778, 9.006, 20.437], [5.984, 8.531, 21.005], [0.661, 1.803, 21.028], [3.718, 8.982, 16.282], [0.184, 5.236, 20.775], [7.316, 7.002, 22.814], [4.494, 0.86, 19.109], [6.966, 5.266, 18.768], [3.286, 2.156, 19.905], [3.306, 5.354, 20.715], [7.107, 3.341, 17.543], [0.782, 8.778, 20.897], [6.259, 5.508, 16.688], [1.876, 8.281, 16.969], [7.584, 8.236, 13.547], [8.296, 8.615, 17.487], [2.2, 3.856, 12.312], [3.215, 3.925, 13.866], [9.961, 4.559, 15.192], [5.79, 2.269, 12.594], [10.248, 0.992, 17.266], [7.155, 2.006, 13.527], [6.475, 10.462, 18.865], [4.909, 1.883, 17.508], [5.359, 3.6, 17.007], [7.414, 9.908, 16.461], [5.396, 5.936, 15.137], [4.584, 4.13, 15.383], [2.989, 10.15, 14.938], [4.23, 7.204, 15.556], [4.447, 5.293, 13.192], [1.238, 4.862, 17.295], [8.727, 1.466, 20.358], [6.813, 1.063, 14.921], [9.054, 5.101, 17.626], [7.671, 3.504, 14.062], [0.185, 7.572, 18.607], [10.314, 4.084, 16.968], [10.225, 2.852, 18.46]]}, "structure_after_r2SCAN": {"cell_angstrom": [10.5, 10.5, 30.0], "elements": "Si O Si Si Si O O O O Si O O Si O O O O O Si O O Si O O Si Si O Si O Si O O O O Si O O Si O Si O O O Si Si O Si Si Si O Si O O O Si O O O O O O O O Si O O O O O Si O O Hf O Hf O O O O O O Hf O O O Hf Hf O Hf O O Hf Hf Hf O O Hf O Hf O O Hf Hf Hf O Hf O O O Hf O O Hf Hf Hf O O O O O O Hf O O Hf O O O O O O O O O O Hf O O Hf Hf O O O O O O Ti O O Ti O O Ti Tc O O Ti Ti Ti O O O O O O O O O O Tc O", "tags": "000010011100010000011100110110011101101110000110110000111001101111001000221212122212212122222111211121122122221122122121122111222221111112111111111111111111111111111111111", "positions_angstrom": [[8.664, 9.329, 6.369], [10.185, 8.838, 6.308], [7.684, 6.596, 6.222], [7.259, 2.282, 8.648], [9.354, 8.241, 11.067], [2.057, 10.131, 6.29], [5.978, 1.662, 7.854], [2.526, 6.104, 11.47], [4.52, 7.606, 12.141], [2.828, 2.388, 9.2], [9.453, 3.037, 5.375], [3.985, 9.291, 7.765], [4.941, 5.082, 6.395], [9.214, 9.852, 11.059], [10.035, 4.465, 7.624], [1.264, 8.725, 8.354], [8.048, 9.364, 7.889], [1.68, 3.224, 8.421], [7.469, 8.053, 8.688], [4.015, 10.236, 12.626], [3.17, 7.788, 9.68], [2.948, 0.495, 13.602], [6.226, 5.941, 5.879], [8.746, 0.332, 5.759], [5.239, 4.426, 9.36], [4.122, 6.082, 11.803], [8.416, 2.32, 7.533], [8.979, 0.921, 10.962], [4.144, 3.26, 9.454], [5.539, 1.998, 6.308], [4.389, 0.881, 6.038], [0.181, 5.458, 12.695], [1.758, 9.872, 10.6], [7.877, 1.414, 9.89], [3.386, 0.126, 7.079], [2.476, 1.844, 10.658], [0.338, 7.754, 10.562], [2.026, 5.938, 6.243], [8.481, 1.458, 12.452], [4.981, 9.154, 11.93], [6.718, 3.706, 9.264], [6.88, 1.986, 5.386], [7.811, 8.13, 5.621], [4.512, 8.522, 9.066], [0.859, 4.606, 8.538], [10.472, 1.486, 10.763], [1.397, 0.814, 11.222], [1.22, 8.806, 6.732], [1.316, 5.026, 11.603], [5.051, 5.457, 10.602], [9.922, 4.499, 5.995], [8.8, 5.603, 5.6], [1.813, 5.718, 7.844], [5.887, 7.891, 8.548], [0.362, 5.448, 14.314], [0.624, 4.858, 10.131], [6.461, 9.242, 12.605], [4.932, 5.23, 7.999], [3.539, 5.602, 5.777], [1.517, 0.62, 12.818], [8.212, 0.775, 17.286], [0.9, 5.006, 5.479], [5.017, 9.451, 10.328], [1.659, 8.458, 9.86], [8.101, 7.816, 10.128], [8.989, 7.687, 12.524], [4.967, 3.49, 6.084], [1.839, 7.519, 5.99], [-0.101, 6.824, 15.011], [8.409, 1.913, 5.962], [7.998, 6.759, 7.836], [3.024, 1.074, 8.323], [5.94, 5.082, 22.996], [7.052, 3.333, 22.705], [1.589, 8.691, 18.808], [9.773, 10.33, 22.508], [0.072, 2.213, 16.072], [7.383, 1.584, 24.519], [8.158, 8.879, 15.028], [4.574, 1.58, 24.471], [9.772, 3.326, 22.504], [3.276, 10.33, 24.094], [5.621, 1.877, 20.261], [1.804, 10.329, 22.702], [7.054, -0.165, 22.706], [9.868, -0.122, 20.483], [0.688, 1.58, 22.985], [5.729, 5.029, 20.76], [0.69, 8.58, 22.987], [2.132, 8.581, 24.517], [2.131, 1.582, 24.51], [8.528, 3.33, 24.092], [0.69, 5.079, 22.986], [7.14, 1.764, 18.91], [3.232, 9.768, 18.042], [10.302, 9.954, 16.101], [5.941, 8.584, 22.994], [3.362, 2.005, 13.997], [9.701, 6.963, 20.322], [7.962, 6.492, 19.529], [4.524, -0.167, 22.511], [4.35, 6.722, 20.449], [9.701, 3.206, 20.388], [8.527, -0.168, 24.094], [7.385, 5.081, 24.522], [10.025, 8.04, 16.508], [9.826, 1.581, 24.464], [4.574, 5.081, 24.47], [1.802, 6.83, 22.704], [5.938, 1.583, 22.995], [5.534, 9.327, 16.268], [5.55, 6.895, 18.782], [3.277, 6.829, 24.096], [3.274, 3.33, 24.094], [6.879, 8.382, 19.317], [9.771, 6.829, 22.504], [4.574, 8.58, 24.467], [2.937, 7.909, 19.89], [2.131, 5.08, 24.516], [6.635, 6.607, 14.068], [0.355, -0.098, 18.683], [8.53, 6.83, 24.095], [7.384, 8.586, 24.521], [7.862, 3.66, 19.737], [4.083, 3.545, 20.444], [4.704, 4.18, 18.541], [4.523, 6.83, 22.511], [9.826, 5.078, 24.46], [4.523, 3.33, 22.512], [1.803, 3.332, 22.699], [9.826, 8.575, 24.463], [1.869, 4.923, 14.629], [8.536, 8.817, 20.382], [5.7, 8.38, 20.907], [0.417, 1.627, 20.923], [3.514, 8.821, 16.202], [-0.053, 5.072, 20.675], [7.052, 6.834, 22.711], [4.282, 0.667, 19.03], [6.712, 5.1, 18.736], [3.052, 1.967, 19.777], [3.056, 5.16, 20.621], [6.888, 3.207, 17.478], [0.546, 8.611, 20.781], [6.115, 5.402, 16.654], [1.641, 8.15, 16.828], [7.516, 8.047, 13.544], [8.083, 8.488, 17.476], [2.088, 3.764, 12.271], [3.106, 3.83, 13.818], [9.9, 4.339, 15.084], [5.725, 2.022, 12.486], [10.063, 0.836, 17.169], [7.064, 1.95, 13.481], [6.267, 10.284, 18.758], [4.747, 1.688, 17.428], [5.143, 3.413, 16.95], [7.23, 9.75, 16.416], [5.287, 5.804, 15.11], [4.423, 4.036, 15.342], [2.832, 10.06, 14.902], [4.088, 7.059, 15.484], [4.356, 5.16, 13.136], [1.136, 4.681, 17.224], [8.508, 1.289, 20.225], [6.828, 0.869, 14.792], [8.962, 4.922, 17.494], [7.305, 3.484, 14.106], [-0.065, 7.428, 18.476], [10.212, 3.904, 16.874], [10.057, 2.708, 18.354]]}, "run_times": ["melt and quench of 2 cells with the learned potential PET-MAD, 64 runs (171 atoms): 2,274 to 5,690 s each on 4 vCPUs (AMD EPYC, Intel Xeon).", "r²SCAN relaxation, 128 runs (171 atoms): 137 to 883 s each on 16 vCPUs (AMD EPYC, Intel Xeon).", "HSE06 single point, 3 runs (171 atoms): 1,009 to 1,162 s each on 16 vCPUs (AMD EPYC)."]}